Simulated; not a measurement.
{"formula": "Ru4Ga3Sn", "space_group": "P4/mmm", "property": "Bader charges", "method": {"name": "r²SCAN, with Bader's analysis of the density", "program": "our DFT code", "known_error": "In our tests on over 100 crystals, our DFT code's and VASP's mean charges of an element differed by 0.01 e in the median, and by about 0.3 e at most, in perchlorates, where our DFT code's match a calculation with all the electrons."}, "notes": ["A Bader charge is not an oxidation state: in a salt it's usually smaller, and in an alloy it also counts how the atoms share the space.", "Our own script averages the atoms' charges, and gives any maximum of the density on a bond between two like atoms of a non-metal or metalloid to those atoms.", "Electrons between the atoms, as in an electride, count as an atom's unless the density has a maximum there.", "The values leave out spin–orbit coupling."], "structure": {"cell": {"a": 4.317, "c": 6.107}, "sites": [["Ru", "4i", 0, 0.5, 0.2423], ["Ga", "1a", 0, 0, 0], ["Ga", "1b", 0, 0, 0.5], ["Ga", "1c", 0.5, 0.5, 0], ["Sn", "1d", 0.5, 0.5, 0.5]], "relaxed_in": "r²SCAN", "starting_structure": "a calculated one from the Alexandria database"}, "values": {"mean_charges_e": {"Ru": -0.6, "Ga": 0.56, "Sn": 0.74}, "mean_basin_volumes_Å3": {"Ru": 16.6, "Ga": 11.2, "Sn": 14.0}}, "ground_state": {"method": "r²SCAN", "program": "our DFT code", "energy_above_hull_meV_per_atom": 25, "magnetic_order": "none"}, "run_times": {"this_property": ["Our DFT code, r²SCAN single point with Bader charges (8 atoms, 768 k-points): 26 s on 4 vCPUs (AMD EPYC)."]}}